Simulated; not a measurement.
{"series": "Ions by the loss of H from MHMe2, in the gas", "what_changes": "the central atom, M", "about": "These values are gathered from the members' own records, and the series may have further members that aren't given here. A pair of members is compared in the methods that have both. The methods disagree on it if two put it in opposite orders, each by more than any stated margin, and it's otherwise too close to tell if one is within that margin. Signs are counted likewise. A percentage is null where the mean size is within the margin. Agreement between methods doesn't show that they're right.", "quantities": [{"quantity": "the threshold at 0 K of dissociative attachment, with the electron on what is lost, in eV", "methods_and_checks": ["A threshold is the least energy that an electron has to bring for the parts at rest, with no barrier or resonance calculated, and a negative one means that the step gives out energy. Single points in PySCF, in a triple-zeta basis with diffuse functions (quadruple zeta for CCSD(T)), on ωB97X-D3(BJ) structures, with a shared spin–orbit shift and, unless the value is vertical, zero-point energy. A member may never have been made. Each ion has the lowest form that any start reached. Other isomers weren't searched for, and may lie lower. Thresholds of attachment aren't checked against measurements."], "members": [{"member": "e⁻ + BHMe2 → BMe2 + H⁻", "ωB97M-V": 3.69, "PBE0-D3(BJ)": 3.64, "r²SCAN-D4": 3.51, "B2GP-PLYP-D3(BJ)": 3.83, "CCSD(T)": 3.7}, {"member": "e⁻ + AlHMe2 → AlMe2 + H⁻", "ωB97M-V": 2.93, "PBE0-D3(BJ)": 2.82, "r²SCAN-D4": 2.77, "B2GP-PLYP-D3(BJ)": 3.03, "CCSD(T)": 2.92}, {"member": "e⁻ + GaHMe2 → GaMe2 + H⁻", "ωB97M-V": 2.66, "PBE0-D3(BJ)": 2.7, "r²SCAN-D4": 2.64, "B2GP-PLYP-D3(BJ)": 2.84, "CCSD(T)": 2.74}, {"member": "e⁻ + InHMe2 → InMe2 + H⁻", "ωB97M-V": 2.29, "PBE0-D3(BJ)": 2.3, "r²SCAN-D4": 2.21, "B2GP-PLYP-D3(BJ)": 2.4, "CCSD(T)": 2.3}, {"member": "e⁻ + SiHMe2 → SiMe2 + H⁻", "ωB97M-V": 1.91, "PBE0-D3(BJ)": 2.31, "r²SCAN-D4": 2.37, "B2GP-PLYP-D3(BJ)": 2.3, "CCSD(T)": 2.06}, {"member": "e⁻ + GeHMe2 → GeMe2 + H⁻", "note": "GeMe2 keeps 1 imaginary mode, of up to 65i cm⁻¹, which pushing the atoms that way didn't remove.", "ωB97M-V": 1.46, "PBE0-D3(BJ)": 1.72, "r²SCAN-D4": 1.75, "B2GP-PLYP-D3(BJ)": 1.75, "CCSD(T)": 1.57}, {"member": "e⁻ + SnHMe2 → SnMe2 + H⁻", "ωB97M-V": 1.19, "PBE0-D3(BJ)": 1.36, "r²SCAN-D4": 1.36, "B2GP-PLYP-D3(BJ)": 1.33, "CCSD(T)": 1.2}, {"member": "e⁻ + PHMe2 → PMe2 + H⁻", "ωB97M-V": 2.63, "PBE0-D3(BJ)": 2.65, "r²SCAN-D4": 2.54, "B2GP-PLYP-D3(BJ)": 2.77, "CCSD(T)": 2.66}, {"member": "e⁻ + AsHMe2 → AsMe2 + H⁻", "ωB97M-V": 2.27, "PBE0-D3(BJ)": 2.37, "r²SCAN-D4": 2.29, "B2GP-PLYP-D3(BJ)": 2.46, "CCSD(T)": 2.34}, {"member": "e⁻ + SbHMe2 → SbMe2 + H⁻", "ωB97M-V": 2.03, "PBE0-D3(BJ)": 2.13, "r²SCAN-D4": 2.05, "B2GP-PLYP-D3(BJ)": 2.21, "CCSD(T)": 2.08}], "agreement": {"margin": 0.05, "all methods": {"on_each_member's_sign": {"agree": 10, "disagree": 0}, "on_each_pair's_order": {"agree": 40, "disagree": 3, "too_close_to_tell": 2}}, "PBE0-D3(BJ) against ωB97M-V": {"on_each_member's_sign": {"agree": 10, "disagree": 0}, "on_each_pair's_order": {"agree": 41, "disagree": 1, "too_close_to_tell": 3}, "mean_difference": 0.094, "mean_absolute_difference_as_percent_of_the_mean_size": 5.5, "mean_absolute_difference_in_changes_between_members_as_percent_of_their_mean_size": 20.5}, "r²SCAN-D4 against ωB97M-V": {"on_each_member's_sign": {"agree": 10, "disagree": 0}, "on_each_pair's_order": {"agree": 40, "disagree": 3, "too_close_to_tell": 2}, "mean_difference": 0.043, "mean_absolute_difference_as_percent_of_the_mean_size": 6.5, "mean_absolute_difference_in_changes_between_members_as_percent_of_their_mean_size": 27.5}, "B2GP-PLYP-D3(BJ) against ωB97M-V": {"on_each_member's_sign": {"agree": 10, "disagree": 0}, "on_each_pair's_order": {"agree": 42, "disagree": 1, "too_close_to_tell": 2}, "mean_difference": 0.186, "mean_absolute_difference_as_percent_of_the_mean_size": 8.1, "mean_absolute_difference_in_changes_between_members_as_percent_of_their_mean_size": 11.2}, "CCSD(T) against ωB97M-V": {"on_each_member's_sign": {"agree": 10, "disagree": 0}, "on_each_pair's_order": {"agree": 42, "disagree": 0, "too_close_to_tell": 3}, "mean_difference": 0.051, "mean_absolute_difference_as_percent_of_the_mean_size": 2.3, "mean_absolute_difference_in_changes_between_members_as_percent_of_their_mean_size": 7.0}}}, {"quantity": "the threshold at 0 K of dissociative ionisation, in eV", "methods_and_checks": ["A threshold is the least energy that an electron has to bring for the parts at rest, with no barrier or resonance calculated, and a negative one means that the step gives out energy. Single points in PySCF, in a triple-zeta basis with diffuse functions (quadruple zeta for CCSD(T)), on ωB97X-D3(BJ) structures, with a shared spin–orbit shift and, unless the value is vertical, zero-point energy. A member may never have been made. Each ion has the lowest form that any start reached. Other isomers weren't searched for, and may lie lower. The check that follows covers only the members that are marked as within it. On 16 measured thresholds of dissociative ionisation (of halomethanes, three hydrides and three carbonyls), ωB97M-V is off by a mean of 0.25 eV (2.1%), which passes the limit of 3% that was set beforehand, as do its trends."], "members": [{"member": "e⁻ + BHMe2 → BMe2⁺ + H + 2 e⁻", "ωB97M-V": 10.32, "PBE0-D3(BJ)": 10.3, "r²SCAN-D4": 10.3, "B2GP-PLYP-D3(BJ)": 10.34, "CCSD(T)": 10.49}, {"member": "e⁻ + AlHMe2 → AlMe2⁺ + H + 2 e⁻", "ωB97M-V": 9.69, "PBE0-D3(BJ)": 9.61, "r²SCAN-D4": 9.71, "B2GP-PLYP-D3(BJ)": 9.64, "CCSD(T)": 9.81}, {"member": "e⁻ + GaHMe2 → GaMe2⁺ + H + 2 e⁻", "ωB97M-V": 9.3, "PBE0-D3(BJ)": 9.19, "r²SCAN-D4": 9.32, "B2GP-PLYP-D3(BJ)": 9.22, "CCSD(T)": 9.41}, {"member": "e⁻ + InHMe2 → InMe2⁺ + H + 2 e⁻", "ωB97M-V": 8.87, "PBE0-D3(BJ)": 8.69, "r²SCAN-D4": 8.78, "B2GP-PLYP-D3(BJ)": 8.7, "CCSD(T)": 8.87}, {"member": "e⁻ + SiHMe2 → SiMe2⁺ + H + 2 e⁻", "ωB97M-V": 10.42, "PBE0-D3(BJ)": 10.45, "r²SCAN-D4": 10.52, "B2GP-PLYP-D3(BJ)": 10.45, "CCSD(T)": 10.63}, {"member": "e⁻ + GeHMe2 → GeMe2⁺ + H + 2 e⁻", "ωB97M-V": 10.06, "PBE0-D3(BJ)": 10.04, "r²SCAN-D4": 10.15, "B2GP-PLYP-D3(BJ)": 10.06, "CCSD(T)": 10.25}, {"member": "e⁻ + SnHMe2 → SnMe2⁺ + H + 2 e⁻", "ωB97M-V": 9.61, "PBE0-D3(BJ)": 9.5, "r²SCAN-D4": 9.6, "B2GP-PLYP-D3(BJ)": 9.5, "CCSD(T)": 9.69}, {"member": "e⁻ + PHMe2 → PMe2⁺ + H + 2 e⁻", "ωB97M-V": 11.16, "PBE0-D3(BJ)": 11.21, "r²SCAN-D4": 11.26, "B2GP-PLYP-D3(BJ)": 11.2, "CCSD(T)": 11.33}, {"member": "e⁻ + AsHMe2 → AsMe2⁺ + H + 2 e⁻", "ωB97M-V": 10.8, "PBE0-D3(BJ)": 10.81, "r²SCAN-D4": 10.92, "B2GP-PLYP-D3(BJ)": 10.8, "CCSD(T)": 10.92}, {"member": "e⁻ + SbHMe2 → SbMe2⁺ + H + 2 e⁻", "ωB97M-V": 10.26, "PBE0-D3(BJ)": 10.23, "r²SCAN-D4": 10.34, "B2GP-PLYP-D3(BJ)": 10.2, "CCSD(T)": 10.29}], "agreement": {"margin": 0.05, "all methods": {"on_each_member's_sign": {"agree": 10, "disagree": 0}, "on_each_pair's_order": {"agree": 43, "disagree": 0, "too_close_to_tell": 2}}, "PBE0-D3(BJ) against ωB97M-V": {"on_each_member's_sign": {"agree": 10, "disagree": 0}, "on_each_pair's_order": {"agree": 45, "disagree": 0}, "mean_difference": -0.046, "mean_absolute_difference_as_percent_of_the_mean_size": 0.6, "mean_absolute_difference_in_changes_between_members_as_percent_of_their_mean_size": 10.3}, "r²SCAN-D4 against ωB97M-V": {"on_each_member's_sign": {"agree": 10, "disagree": 0}, "on_each_pair's_order": {"agree": 44, "disagree": 0, "too_close_to_tell": 1}, "mean_difference": 0.041, "mean_absolute_difference_as_percent_of_the_mean_size": 0.6, "mean_absolute_difference_in_changes_between_members_as_percent_of_their_mean_size": 9.5}, "B2GP-PLYP-D3(BJ) against ωB97M-V": {"on_each_member's_sign": {"agree": 10, "disagree": 0}, "on_each_pair's_order": {"agree": 45, "disagree": 0}, "mean_difference": -0.038, "mean_absolute_difference_as_percent_of_the_mean_size": 0.6, "mean_absolute_difference_in_changes_between_members_as_percent_of_their_mean_size": 9.7}, "CCSD(T) against ωB97M-V": {"on_each_member's_sign": {"agree": 10, "disagree": 0}, "on_each_pair's_order": {"agree": 44, "disagree": 0, "too_close_to_tell": 1}, "mean_difference": 0.12, "mean_absolute_difference_as_percent_of_the_mean_size": 1.2, "mean_absolute_difference_in_changes_between_members_as_percent_of_their_mean_size": 9.8}}}, {"quantity": "the threshold at 0 K of dissociative attachment, with the electron on what remains, in eV", "methods_and_checks": ["A threshold is the least energy that an electron has to bring for the parts at rest, with no barrier or resonance calculated, and a negative one means that the step gives out energy. Single points in PySCF, in a triple-zeta basis with diffuse functions (quadruple zeta for CCSD(T)), on ωB97X-D3(BJ) structures, with a shared spin–orbit shift and, unless the value is vertical, zero-point energy. A member may never have been made. Each ion has the lowest form that any start reached. Other isomers weren't searched for, and may lie lower. Thresholds of attachment aren't checked against measurements."], "members": [{"member": "e⁻ + BHMe2 → BMe2⁻ + H", "ωB97M-V": 4.4, "PBE0-D3(BJ)": 4.34, "r²SCAN-D4": 4.34, "B2GP-PLYP-D3(BJ)": 4.39, "CCSD(T)": 4.26}, {"member": "e⁻ + AlHMe2 → AlMe2⁻ + H", "ωB97M-V": 2.76, "PBE0-D3(BJ)": 2.63, "r²SCAN-D4": 2.73, "B2GP-PLYP-D3(BJ)": 2.73, "CCSD(T)": 2.65}, {"member": "e⁻ + GaHMe2 → GaMe2⁻ + H", "ωB97M-V": 2.44, "PBE0-D3(BJ)": 2.4, "r²SCAN-D4": 2.43, "B2GP-PLYP-D3(BJ)": 2.42, "CCSD(T)": 2.41}, {"member": "e⁻ + InHMe2 → InMe2⁻ + H", "ωB97M-V": 1.82, "PBE0-D3(BJ)": 1.73, "r²SCAN-D4": 1.72, "B2GP-PLYP-D3(BJ)": 1.68, "CCSD(T)": 1.7}, {"member": "e⁻ + SiHMe2 → SiMe2⁻ + H", "ωB97M-V": 2.35, "PBE0-D3(BJ)": 2.34, "r²SCAN-D4": 2.38, "B2GP-PLYP-D3(BJ)": 2.4, "CCSD(T)": 2.34}, {"member": "e⁻ + GeHMe2 → GeMe2⁻ + H", "ωB97M-V": 1.76, "PBE0-D3(BJ)": 1.73, "r²SCAN-D4": 1.74, "B2GP-PLYP-D3(BJ)": 1.76, "CCSD(T)": 1.76}, {"member": "e⁻ + SnHMe2 → SnMe2⁻ + H", "ωB97M-V": 1.24, "PBE0-D3(BJ)": 1.16, "r²SCAN-D4": 1.16, "B2GP-PLYP-D3(BJ)": 1.13, "CCSD(T)": 1.16}, {"member": "e⁻ + PHMe2 → PMe2⁻ + H", "ωB97M-V": 2.79, "PBE0-D3(BJ)": 2.76, "r²SCAN-D4": 2.76, "B2GP-PLYP-D3(BJ)": 2.77, "CCSD(T)": 2.75}, {"member": "e⁻ + AsHMe2 → AsMe2⁻ + H", "ωB97M-V": 2.39, "PBE0-D3(BJ)": 2.38, "r²SCAN-D4": 2.4, "B2GP-PLYP-D3(BJ)": 2.37, "CCSD(T)": 2.36}, {"member": "e⁻ + SbHMe2 → SbMe2⁻ + H", "ωB97M-V": 1.95, "PBE0-D3(BJ)": 1.93, "r²SCAN-D4": 1.97, "B2GP-PLYP-D3(BJ)": 1.92, "CCSD(T)": 1.9}], "agreement": {"margin": 0.05, "all methods": {"on_each_member's_sign": {"agree": 10, "disagree": 0}, "on_each_pair's_order": {"agree": 40, "disagree": 1, "too_close_to_tell": 4}}, "PBE0-D3(BJ) against ωB97M-V": {"on_each_member's_sign": {"agree": 10, "disagree": 0}, "on_each_pair's_order": {"agree": 41, "disagree": 0, "too_close_to_tell": 4}, "mean_difference": -0.05, "mean_absolute_difference_as_percent_of_the_mean_size": 2.1, "mean_absolute_difference_in_changes_between_members_as_percent_of_their_mean_size": 4.9}, "r²SCAN-D4 against ωB97M-V": {"on_each_member's_sign": {"agree": 10, "disagree": 0}, "on_each_pair's_order": {"agree": 40, "disagree": 0, "too_close_to_tell": 5}, "mean_difference": -0.027, "mean_absolute_difference_as_percent_of_the_mean_size": 1.6, "mean_absolute_difference_in_changes_between_members_as_percent_of_their_mean_size": 5.5}, "B2GP-PLYP-D3(BJ) against ωB97M-V": {"on_each_member's_sign": {"agree": 10, "disagree": 0}, "on_each_pair's_order": {"agree": 40, "disagree": 1, "too_close_to_tell": 4}, "mean_difference": -0.033, "mean_absolute_difference_as_percent_of_the_mean_size": 1.8, "mean_absolute_difference_in_changes_between_members_as_percent_of_their_mean_size": 6.2}, "CCSD(T) against ωB97M-V": {"on_each_member's_sign": {"agree": 10, "disagree": 0}, "on_each_pair's_order": {"agree": 41, "disagree": 1, "too_close_to_tell": 3}, "mean_difference": -0.061, "mean_absolute_difference_as_percent_of_the_mean_size": 2.6, "mean_absolute_difference_in_changes_between_members_as_percent_of_their_mean_size": 6.2}}}]}